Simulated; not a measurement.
{"material": "amorphous Si₉₃Y₇ oxide", "family": "silicate glasses and oxynitrides", "design": {"base": "Si", "second": "Y", "second_percent": 7, "third": null, "third_percent": 0, "fourth": null, "fourth_percent": 0, "nitrogen": 0}, "nominal_atomic_percent": {"O": 66.27, "Si": 31.37, "Y": 2.36}, "method": "One cell of this glass, which learned potentials quenched from the melt and DFT then relaxed. One cell's values scatter about the glass's. Springs kept the hot anions from pairing. So fast a quench leaves more disorder than a real glass has, and the composition may really crystallise or unmix. VASP then calculated the cells in r²SCAN+rVV10 at one k-point, without spin. A cell counts as relaxed if no force is over 0.15 eV/Å. A learned potential proposes how the ions follow a strain or a field, and directions in which it slides are pinned. That can leave one cell's modulus a fifth too high. The moduli are Voigt's averages, an upper bound. Neighbours are counted within 1.32 times the cation's usual distance to its three nearest anions, and their means are over the cations. The mean bond length averages each kind of bond's median. The formation energy is from the elements' crystals and molecules, whose runs had their own cutoff and k-meshes, with no correction. The electrons' responses are plain r²SCAN's. The spectrum is of independent electrons on a finer mesh, with the empty bands raised by HSE06's shift. Tauc's line is fitted where α is 30,000 to 200,000 per cm, and no gap is given where it ends well below the cells' lowest transitions. The index is at 633 nm, from ε∞ in a finite field, with that spectrum's dispersion.", "check_against_measurements": {"summary": "Against measurements on dense films and bulk glasses of oxides and oxynitrides, this method's mean error, and its root-mean-square error in a change, were: density 1% low and 5% (45 cases); Young's modulus 18% low and 21% (29 cases); index 1% high and 3% (34 cases); dielectric constant κ 3% low and 37% (76 cases); Tauc gap 13% low and 23% (31 cases, and 1 with no value). Over amorphous materials of all sorts, they were 1% high and 2% for 50 bond lengths, and 1% high and 13% for 53 coordination numbers. No formation energy or thermal conductivity was compared.", "properties": {"density": {"bar": "met", "least_change_taken_as_resolved": "12%"}, "Young's modulus": {"bar": "missed, with an error in a change of 21% (23% among films), against a bar of 11% and 64% for predicting no change", "least_change_taken_as_resolved": "26%"}, "refractive index": {"bar": "missed, with an error in a change of 4.1% among films, against a bar of 3.5% and 19% for predicting no change", "least_change_taken_as_resolved": "7%"}, "dielectric constant κ": {"bar": "missed, with an error in a change of 37% (45% among films), against a bar of 15% and 90% for predicting no change", "least_change_taken_as_resolved": "57%"}, "Tauc gap": {"bar": "missed, with an error in a change of 23%, against a bar of 9% and 39% for predicting no change", "least_change_taken_as_resolved": "26%"}, "mean bond length": {"bar": "missed, with an error in a change of 2.7% among films, against a bar of 2% and 22% for predicting no change", "least_change_taken_as_resolved": "4%"}, "mean coordination number": {"bar": "missed, with an error in a change of 13% (15% among films), against a bar of 10% and 69% for predicting no change", "least_change_taken_as_resolved": "17%"}}}, "atoms_in_the_cell": {"O": 67, "Si": 32, "Y": 2}, "density_g_per_cm3": 2.25, "youngs_modulus_gpa": 54.297, "mean_coordination": 4.0, "mean_bond_length_angstrom": 1.648, "formation_energy_ev_per_atom": -2.993, "static_dielectric_constant": 3.967, "refractive_index": 1.465, "tauc_gap_ev": 6.454, "bulk_modulus_gpa": 31.508, "shear_modulus_gpa": 22.385, "electronic_dielectric_constant": 2.124, "hse06_gap_between_levels_at_gamma_ev": 6.096, "failures": [], "structure_from_the_learned_potential": {"cubic_cell_side_angstrom": 11.68, "positions_angstrom": {"O": [[5.664, 10.481, 5.915], [5.582, 9.354, 3.605], [3.875, 2.08, 1.915], [3.123, 3.118, 11.237], [5.735, 5.323, 7.065], [11.275, 3.819, 5.144], [2.015, 3.379, 4.246], [5.317, 1.13, 10.483], [7.718, 2.023, 11.254], [7.5, 11.15, 4.176], [4.121, 4.516, 5.298], [0.075, 1.371, 0.625], [4.18, 4.29, 9.059], [9.769, 0.197, 11.058], [0.445, 10.695, 11.179], [8.549, 6.086, 10.855], [10.991, 5.007, 9.642], [11.318, 10.667, 5.565], [9.761, 0.759, 2.246], [6.567, 5.581, 4.601], [2.745, 5.891, 3.676], [2.073, 7.181, 1.505], [10.507, 8.786, 4.07], [11.246, 6.367, 4.54], [1.001, 5.095, 1.748], [10.322, 0.799, 6.933], [5.611, 3.292, 0.367], [2.764, 9.491, 11.229], [0.51, 1.347, 5.039], [0.226, 6.698, 11.349], [1.587, 5.333, 5.937], [8.724, 5.042, 8.41], [5.41, 10.989, 8.459], [4.968, 0.227, 3.654], [6.218, 3.127, 5.628], [11.601, 2.596, 2.844], [5.207, 10.206, 10.925], [7.641, 4.808, 2.299], [3.832, 11.161, 1.337], [9.322, 8.75, 6.294], [7.41, 11.363, 10.172], [0.198, 8.452, 6.657], [7.452, 9.439, 1.753], [1.18, 9.526, 8.961], [2.422, 11.662, 9.675], [1.885, 5.032, 9.964], [1.215, 0.495, 7.364], [8.519, 2.726, 6.69], [8.766, 6.815, 3.607], [10.837, 5.634, 7.011], [0.104, 1.145, 9.656], [8.048, 7.575, 8.547], [3.695, 4.78, 1.512], [6.358, 3.089, 8.259], [9.868, 3.18, 0.957], [0.608, 7.083, 8.832], [7.74, 10.07, 7.718], [10.691, 3.194, 7.93], [4.81, 8.684, 1.219], [10.95, 7.191, 2.047], [2.211, 2.54, 8.85], [6.083, 0.865, 1.337], [6.859, 0.828, 6.963], [10.249, 8.994, 8.653], [6.381, 7.1, 2.495], [6.452, 5.527, 9.509], [8.897, 1.58, 8.997]], "Si": [[11.658, 5.297, 5.673], [0.505, 2.774, 4.29], [6.159, 1.791, 0.016], [0.113, 8.512, 8.297], [10.288, 4.726, 8.228], [7.976, 6.15, 9.378], [10.315, 7.208, 3.544], [4.118, 9.864, 0.381], [11.378, 0.448, 11.069], [6.461, 10.968, 7.222], [1.737, 10.293, 10.274], [6.946, 2.423, 6.883], [4.649, 0.642, 2.13], [0.561, 5.949, 9.965], [2.84, 3.737, 9.76], [2.504, 5.703, 2.111], [1.52, 1.075, 8.855], [5.692, 4.669, 5.582], [6.118, 8.669, 2.223], [4.015, 3.334, 0.879], [0.042, 0.409, 6.24], [10.649, 1.991, 1.687], [9.621, 2.041, 7.635], [10.774, 9.149, 5.677], [5.662, 4.553, 8.484], [5.957, 10.747, 4.33], [5.791, 11.323, 9.975], [0.536, 6.594, 1.227], [7.341, 6.04, 3.239], [8.8, 8.836, 7.85], [8.498, 0.847, 10.348], [2.634, 4.763, 4.825]], "Y": [[8.235, 4.314, 0.384], [8.916, 10.602, 2.787]]}}, "structure_relaxed_by_dft": {"cubic_cell_side_angstrom": 11.66, "positions_angstrom": {"O": [[5.642, 10.452, 5.904], [5.555, 9.332, 3.59], [3.863, 2.079, 1.919], [3.104, 3.121, 11.23], [5.738, 5.302, 7.067], [11.249, 3.805, 5.161], [2.0, 3.395, 4.223], [5.292, 1.129, 10.466], [7.696, 2.019, 11.226], [7.479, 11.127, 4.165], [4.109, 4.508, 5.302], [0.08, 1.374, 0.631], [4.186, 4.268, 9.058], [9.749, 0.195, 11.04], [0.448, 10.678, 11.164], [8.551, 6.111, 10.85], [10.973, 4.998, 9.643], [11.317, 10.646, 5.55], [9.719, 0.79, 2.219], [6.56, 5.553, 4.591], [2.739, 5.899, 3.684], [2.075, 7.185, 1.51], [10.494, 8.766, 4.056], [11.236, 6.351, 4.537], [1.009, 5.087, 1.741], [10.317, 0.79, 6.912], [5.595, 3.29, 0.366], [2.756, 9.459, 11.208], [0.52, 1.344, 5.012], [0.24, 6.707, 11.327], [1.58, 5.323, 5.95], [8.703, 5.011, 8.422], [5.382, 10.97, 8.44], [4.946, 0.226, 3.657], [6.197, 3.109, 5.627], [11.544, 2.632, 2.838], [5.195, 10.184, 10.912], [7.645, 4.791, 2.284], [3.824, 11.13, 1.337], [9.309, 8.736, 6.273], [7.389, 11.346, 10.135], [0.2, 8.429, 6.637], [7.427, 9.433, 1.743], [1.176, 9.518, 8.942], [2.429, 11.647, 9.668], [1.892, 5.036, 9.941], [1.228, 0.5, 7.347], [8.515, 2.716, 6.666], [8.755, 6.794, 3.617], [10.801, 5.631, 7.012], [0.106, 1.138, 9.637], [8.04, 7.546, 8.511], [3.704, 4.786, 1.523], [6.369, 3.071, 8.258], [9.86, 3.193, 0.895], [0.606, 7.071, 8.808], [7.719, 10.044, 7.706], [10.687, 3.185, 7.923], [4.796, 8.644, 1.212], [10.936, 7.171, 2.047], [2.205, 2.546, 8.832], [6.069, 0.86, 1.337], [6.855, 0.815, 6.952], [10.231, 8.984, 8.628], [6.382, 7.082, 2.496], [6.454, 5.498, 9.522], [8.886, 1.573, 8.973]], "Si": [[11.631, 5.287, 5.682], [0.492, 2.777, 4.279], [6.141, 1.788, 0.016], [0.116, 8.501, 8.275], [10.269, 4.711, 8.231], [7.968, 6.145, 9.374], [10.302, 7.19, 3.542], [4.106, 9.83, 0.382], [11.357, 0.45, 11.054], [6.441, 10.941, 7.209], [1.738, 10.276, 10.256], [6.944, 2.409, 6.872], [4.632, 0.637, 2.131], [0.565, 5.946, 9.947], [2.836, 3.734, 9.749], [2.51, 5.708, 2.117], [1.525, 1.075, 8.84], [5.681, 4.654, 5.58], [6.102, 8.645, 2.214], [4.004, 3.336, 0.886], [0.06, 0.408, 6.219], [10.621, 2.015, 1.667], [9.618, 2.033, 7.616], [10.764, 9.135, 5.658], [5.667, 4.532, 8.489], [5.934, 10.722, 4.321], [5.766, 11.302, 9.956], [0.543, 6.589, 1.223], [7.338, 6.018, 3.234], [8.783, 8.818, 7.828], [8.48, 0.845, 10.324], [2.626, 4.766, 4.829]], "Y": [[8.212, 4.318, 0.357], [8.888, 10.61, 2.76]]}}, "run_times": ["melt and quench on the learned potential PET-MAD-S 1.6 (with VASP's single points, to correct its pressure), 6 runs (98 to 101 atoms): 4,891 to 8,912 s each on 4 vCPUs (AMD EPYC).", "r²SCAN+rVV10 relaxation in VASP, 6 runs (98 to 101 atoms): 317 to 838 s each on 16 vCPUs (AMD EPYC, Intel Xeon).", "r²SCAN response to a field in VASP, 4 runs (98 to 101 atoms): 1,255 to 2,283 s each on 16 vCPUs (AMD EPYC).", "r²SCAN response to a field in VASP (again, by damped steps, as the Born charges had missed their sum rule), 4 runs (98 to 101 atoms): 1,708 to 3,358 s each on 16 vCPUs (AMD EPYC).", "r²SCAN+rVV10 force constants in VASP, 4 runs (98 to 101 atoms): 608 to 1,329 s each on 16 vCPUs (AMD EPYC).", "r²SCAN+rVV10 elastic constants in VASP, 6 runs (98 to 101 atoms): 637 to 2,090 s each on 16 vCPUs (AMD EPYC, Intel Xeon).", "HSE06 levels in VASP, 4 runs (98 to 101 atoms): 142 to 185 s each on 16 vCPUs (AMD EPYC, Intel Xeon).", "r²SCAN optical spectrum in VASP, 4 runs (98 to 101 atoms): 432 to 816 s each on 16 vCPUs (AMD EPYC)."]}